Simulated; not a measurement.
{"fragment": "Mo(NH)F2", "formula": "MoHNF2", "face": "β-Mo₂N(001)", "about": "Part of a network of reactions for the thermal atomic layer deposition of Mo2N on itself. The slab was cut from the crystal at rev-vdW-DF2's lattice (a = 4.244, c = 7.987 Å), and is 10.3 Å thick, with its lowest 67% of atoms held and Mo and N outermost. In rev-vdW-DF2 it had the lowest surface energy of 12 endings with the film's own formula, of 8 low-index faces that aren't polar, each in its smallest cell. In rev-vdW-DF2's tests of this slab with Cl, CO and an adatom, a finer k-mesh than the energies' moved an energy of adsorption by up to 0.03 eV (1.3%), a wider cell (where the site was the same) by 0.01 eV (0.4%), and more held layers by 0.01 eV (0.6%), where the percentages are of those energies' mean size. In rev-vdW-DF2 3.5% of the bulk crystal's phonon modes are imaginary, down to 125i cm⁻¹, so it may distort, though this slab didn't. By that functional's static energies this ending would take up more N wherever the film is stable, so a lone fragment here binds to a face that would probably be partly covered. Vibrations are taken on a rigid slab, so by the reduced mass the stretch of a bond to one of its N, other than H's, can be a quarter or more too low. The film is taken to be this form of the crystal, though it may grow in another, or be amorphous.", "method": "Plane-wave PAW DFT. rev-vdW-DF2 made the structures and vibrations, from starts that learned potentials proposed, and r²SCAN+rVV10, optB88-vdW and RPBE are single points on those structures. optB88-vdW is close kin to rev-vdW-DF2, so their agreement shows little, and RPBE has no dispersion, so it binds large fragments too weakly. A star marks what is adsorbed. Each fragment is alone in its cell on a clean face, where a film that grows is crowded and rough. Energies are electronic, with no zero-point energy unless they say so. The slab is Mo72N36, with its lowest 72 atoms held, in a cell of 1.08 nm² by 27.5 Å, with a dipole correction. Its k-mesh is 2×2 shifted for structures and 3×3 shifted for energies, which are extrapolated from a Gaussian smearing of 0.2 eV. Each energy had a search for lower electronic states. rev-vdW-DF2's also tested for a magnet, and the other methods have spin only where it found one. Free molecules and solids were relaxed in rev-vdW-DF2 too, in cells and meshes of their own, and each method has one cutoff for them and the slab. Atoms count as bonded within 1.22 times the sum of their covalent radii plus 0.1 Å, and hollows of different stacking aren't told apart. Wavenumbers are with the slab held still, so by the reduced mass the stretch of a bond to one of its atoms is too low, by up to about half where that atom is much the lighter.", "search": "The learned potential PET-MAD relaxed 112 starts, which were made by docking it at random sites. It then tried 64 changes to the lowest. Another learned potential relaxed 144 more starts. DFT relaxed 5 of the proposed structures.", "known_errors": ["Against 9 binding energies of H, O and small molecules on Ru, Rh and Ir, derived from measurements, the mean absolute error was 0.33 eV (29% of the mean size) in rev-vdW-DF2, 0.49 (43%) in r²SCAN+rVV10, 0.33 (29%) in optB88-vdW and 0.29 (25%) in RPBE. In rev-vdW-DF2, all of them were too strong. RPBE's error is mostly that of NH₃ and two alkanes, which it binds too weakly or not at all. In rev-vdW-DF2, 7 differences between them of over 0.2 eV (0.61 on average) were 25% off, and 100% had the right sign. So rev-vdW-DF2 missed our pass mark (0.2 eV and 25%, with differences under 50% off and 85% right in sign). Trends between faces are barely tested. No measured case had a halogen, a precursor or a large ligand, or was on Mo or a compound.", "In all 26 whole reactions that were checked against tabulated enthalpies (of metal halides, carbonyls and RuO₄), all four methods put the way from the gaseous precursor to the film too far uphill, by a mean 1.6 to 1.9 eV a molecule (47% to 57% of the mean size). Their spread doesn't show this error, and how it's shared among the steps is unknown.", "A random 75 early fragments were searched again, about three times as hard and from another seed. In rev-vdW-DF2 that found a state over 0.1 eV lower (3% of a mean formation energy) in 6 of them, by at most 0.8 eV. The larger ones among them had had about 50 to 65 starts on PET-MAD, where later ones have 112."], "first_starts_that_became_something_else_on_PET-MAD": {"Mo(NH)F* + F*": 2, "MoHNF2*": 1, "MoNF2* + H*": 1}, "formation_energy_eV": {"reaction": "Mo(solid) + 2 HF(g) + NH3(g) → Mo(NH)F2* + 2 H2(g)", "rev-vdW-DF2": -2.81, "r²SCAN+rVV10": -3.1, "optB88-vdW": -3.07, "RPBE": -1.86, "range": "1.24 eV, 46% of their mean size (0.29 eV without RPBE)", "signs": "agree"}, "in_rev-vdW-DF2": {"bonded": "Mo to 4 Mo; F to 1 Mo; N to 1 Mo", "bonds_to_the_slab_Å": {"Mo1–Mo(s)": [2.71, 2.71, 2.8, 2.85], "F3–Mo(s)": [2.07], "N4–Mo(s)": [2.02]}, "own_bonds_Å": {"Mo1–F2": 1.91, "Mo1–F3": 2.09, "Mo1–N4": 1.86, "N4–H5": 1.02}, "bader_charge_e": -0.8, "bader_charges_e": {"Mo1": 1.24, "F2": -0.63, "F3": -0.68, "N4": -1.12, "H5": 0.39}, "work_function_eV": {"clean": 4.15, "with_it": 4.97}, "d_band_centre_of_the_bonded_atoms_when_clean_eV": -0.3, "largest_move_of_a_slab_atom_Å": 0.12, "wavenumbers_cm-1": "52 113 160 169 191 201 239 342 453 508 558 587 729 773 3410", "poses_and_their_eV_above_it_on_the_structures_mesh": [["Mo to 4 Mo; F to 1 Mo; N to 1 Mo", 0.0], ["Mo to 4 Mo; F to 1 Mo; N to 1 Mo", 0.15], ["Mo to 4 Mo; F to 1 Mo; N to 1 Mo", 0.18], ["Mo to 4 Mo and 1 N; F to 1 Mo; N to 2 Mo", 0.26], ["Mo to 4 Mo; F to 1 Mo (×2); N to 1 Mo", 0.49]], "structure_Å": "Mo1 0.00 0.00 1.59; F2 -0.10 -0.10 3.49; F3 -1.48 -1.47 1.77; N4 1.32 1.31 1.75; H5 1.77 1.76 2.54; Mo(s) -1.51 -1.50 -0.30; Mo(s) 1.49 1.49 -0.26; Mo(s) -1.43 1.42 -0.21; Mo(s) 1.41 -1.44 -0.21"}, "run_times": ["a search for a fragment's poses with the learned potential PET-MAD (113 atoms): 495 s on 16 vCPUs (AMD EPYC).", "relaxations with a learned potential, and not DFT (113 atoms): 20 s on one shared H100.", "rev-vdW-DF2 relaxation of a slab, 6 runs (108 to 113 atoms): 56 to 623 s each on 16 vCPUs (AMD EPYC, Intel Xeon).", "rev-vdW-DF2 single point on a slab, with a search for lower electronic states, 3 runs (108 to 113 atoms): 31 to 1,487 s each on 16 vCPUs (AMD EPYC, Intel Xeon).", "r²SCAN+rVV10 single point on a slab, with a search for lower electronic states, 2 runs (108 to 113 atoms): 227 to 248 s each on 16 vCPUs (AMD EPYC).", "optB88-vdW single point on a slab, with a search for lower electronic states, 2 runs (108 to 113 atoms): 95 to 111 s each on 16 vCPUs (AMD EPYC, Intel Xeon).", "RPBE single point on a slab, with a search for lower electronic states, 2 runs (108 to 113 atoms): 73 to 122 s each on 16 vCPUs (AMD EPYC, Intel Xeon).", "rev-vdW-DF2 force constants of an adsorbate by finite differences in the DFT code (113 atoms): 1,494 s on 16 vCPUs (Intel Xeon)."]}